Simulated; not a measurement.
{"formula": "LiScS2", "space_group": "R-3m", "property": "surface energy and band edges", "of": {"face": "(0 0 0 1)", "termination": "half a plane of Li, with S at 1.58 Å beneath it as cut"}, "method": {"name": "r²SCAN on a slab, with HSE06 for the band edges that are marked so", "program": "dft", "known_error": "In our tests on ten faces, ionisation energies were on average 0.4 eV off in HSE06 and 0.8 in r²SCAN, and up to 1.1 and 1.7 too low (MgO), and seven faces' affinities 0.3 and 0.4 eV off on average, and up to 0.9 and 1.2; the surface energy is untested."}, "notes": ["The cut leaves half of one plane on each side, and a face that ends in a whole plane can have very different values.", "The cut breaks 25.4 Li–S (2.65 Å) bonds per nm², for the two new faces together.", "The slab is bare and stoichiometric. A learned potential (PET-OMat) chose its cut and starting positions, from which r²SCAN relaxed it, with its middle held. A reconstruction may have been missed.", "The remaining notes are on the crystal's structure and ground state.", "The gap in r²SCAN is typically 20 to 30% too narrow, by our tests."], "structure": {"cell": {"a": 3.691, "c": 18.228}, "sites": [["Li", "3a", 0, 0, 0], ["Sc", "3b", 0, 0, 0.5], ["S", "6c", 0, 0, 0.2466]], "relaxed_in": "r²SCAN", "starting_structure": "a calculated one from the Materials Project", "slab": {"atoms": 32, "thickness_A": 24.3, "surface_cell": {"a": 3.69, "b": 6.39, "gamma": 90.0}}}, "values": {"surface_energy_J_per_m2": 0.46, "ionisation_energy_eV": 4.42, "electron_affinity_eV": 2.55, "ionisation_energy_hse06_eV": 4.77, "electron_affinity_hse06_eV": 2.25, "gap_at_face_eV": 1.87, "tensile_surface_stress_averaged_over_directions_N_per_m": -0.5, "outer_atoms_move_out_from_slab_middle_A": {"Li": -0.6}}, "ground_state": {"method": "r²SCAN", "program": "dft", "energy_above_hull_meV_per_atom": 0, "magnetic_order": "none"}, "run_times": {"this_property": ["The learned potential PET-OMat, first guess at the structure, which DFT may not use (4 atoms): 9 s on 4 vCPUs (AMD EPYC).", "The learned potential PET-OMat, screening and relaxations of candidate slabs, 3 runs (at most 128 atoms): from 23 s (1 face) to 2.9 min (13 faces) on 16 vCPUs (AMD EPYC), summing to 3.9 min.", "r²SCAN relaxation in a fixed cell, 6 runs (cell with vacuum): from 6 s (24 atoms, 15 k-points, 4 steps) to 17 s (56 atoms, 9 k-points, 4 steps) on 16 vCPUs (AMD EPYC), summing to 61 s.", "r²SCAN single point, 8 runs: from 9 s (4 atoms, 180 k-points) to 37 s (24 atoms, 24 k-points, cell with vacuum) on 4 vCPUs (Intel Xeon), summing to 3.0 min.", "r²SCAN single point, 4 runs (cell with vacuum): from 11 s (32 atoms, 24 k-points) to 33 s (32 atoms, 18 k-points) on 16 vCPUs, summing to 70 s.", "r²SCAN single point with band energies, 3 runs (cell with vacuum): from 16 s (32 atoms, 18 k-points, bands at 26 k-points) to 32 s (56 atoms, 12 k-points, bands at 20 k-points) on 16 vCPUs (AMD EPYC), summing to 67 s.", "r²SCAN single point with band energies (4 atoms, 108 k-points, bands at 1 k-point): 5 s on 4 vCPUs (Intel Xeon).", "HSE06 single point, 4 runs: from 4 s (4 atoms, 108 k-points) to 52 s (24 atoms, 8 k-points, cell with vacuum) on 16 vCPUs, summing to 98 s.", "Together these used 2.6 vCPU-hours.", "These runs were for 3 cuts of its faces together."]}}